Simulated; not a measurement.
{"material": "InBi on AlSb(001)", "family": "metallic compounds on III–V and II–VI semiconductors", "design": {"semiconductor": "AlSb", "face": "(001)", "contact": "InBi"}, "name": "InBi on AlSb(001)", "semiconductor": "AlSb", "semiconductor_face": "(001)", "contact": "InBi", "contact_structure": "relaxed from COD 9008957", "contact_space_group": "P4/nmm", "spin": "none, so any magnetic order is left out", "terminating_element": null, "segregated_element": null, "method": "Periodic cells of alternating semiconductor and contact, each with two interfaces and its own orientation of the contact, which takes the strain. The learned potential PET-MAD chose each cell's endings and arrangement. Our DFT code then relaxed all but the semiconductor's middle in r²SCAN (PAW, 480 eV). A barrier joins r²SCAN's Fermi level to the bulk's HSE06 band edges through the electrostatic potential in that middle, with spin–orbit coupling in the valence edge. It and the interface energy are means of the cell's two interfaces. The interface energy is against the bulk semiconductor and the strained contact, whose strain energy is the learned potential's, at the chemical potentials given, which are in the middle of any range that is left free, and against the pure element for any added atoms. That with no reservoir has each cell at the potentials that favour it least, of those that the two crystals allow. A relaxation has settled once its forces are under 0.12 eV/Å and the next step promises under 0.03 eV, or once they are under 0.35 eV/Å and two steps have gained under 0.03 eV.", "check_against_measurements": {"summary": "This method failed its comparison with measurements on such contacts. Against 47 published barriers of cleanly laid contacts on III–V crystals, nearly all pure metals and two on an antimony-covered face, it was 0.30 eV off (root mean square), and 0.19 eV too low on average. The difference between two contacts on one crystal was 0.22 eV off, which is worse than the 0.17 eV of predicting none, though the difference between two semiconductors under one metal did beat that. These compounds, the ordered alloys and interface energies are unchecked. So these values are this method's, and aren't known to be a real contact's.", "properties": {}}, "notes": ["with one cell, the barrier is that of the arrangement found, and another search could give a different one", "every interface is clean and at 0 K; the search lets the outer 3 to 4 Å of each crystal mix, which for a reactive metal can take up most or all of the contact, as that may be only 11 Å thick", "the search is short and can miss the lowest arrangement, and the barriers have no image lowering or band bending", "the k-mesh is shifted to leave out the zone's centre, so states at a band's very edge aren't sampled; a negative barrier means that the Fermi level lies in the band, and its size is rough", "VASP supplied the band edges' small steps from the k-mesh to the true extrema, and the spin–orbit shift"], "caution": "Some of these results are doubtful; see the notes after them.", "electron_barrier_eV": 1.38, "hole_barrier_eV": 0.2, "hse06_band_gap_eV": 1.57, "interface_energy_J_per_m2": 0.3, "interface_energy_with_no_reservoir_J_per_m2": 0.43, "values_are": "means over the cells", "cells_without_a_result": 0, "barrier_standard_error_eV": 0.14, "barrier_standard_error_is": "from the 0.14 eV by which such a contact's cells usually scatter", "chemical_potentials_against_the_elements_eV": {"Al": -0.27, "Sb": -0.27, "In": -0.03, "Bi": -0.03}, "cells": [{"contact_face": "(001)", "contact_strains_percent": [0.5, 0.5], "area_angstrom2": 95.5, "formula": "Al35Bi24In32Sb40", "electron_barrier_eV": 1.38, "hole_barrier_eV": 0.2, "interface_energy_J_per_m2": 0.3, "k_mesh": [4, 4, 1], "largest_force_eV_per_angstrom": 0.085, "relaxation_settled": true, "thickest_mixed_layer_angstrom": 0.0, "contact_atoms": 56, "contact_atoms_over_3.6_angstrom_from_the_semiconductors": 45, "structure_from_the_learned_potential": {"lattice_angstrom": [[4.37, 8.74, 0.0], [-8.74, 4.37, 0.0], [-2.532, 4.389, 42.773]], "species": ["Bi", "Bi", "Bi", "Bi", "Bi", "Bi", "Bi", "Bi", "In", "In", "In", "In", "In", "In", "In", "In", "Sb", "Sb", "Sb", "Sb", "Sb", "Al", "Al", "Al", "Al", "Al", "Sb", "Sb", "Sb", "Sb", "Sb", "Al", "Al", "Al", "Al", "Al", "Sb", "Sb", "Sb", "Sb", "Sb", "Al", "Al", "Al", "Al", "Al", "Sb", "Sb", "Sb", "Sb", "Sb", "Al", "Al", "Al", "Al", "Al", "Sb", "Sb", "Sb", "Sb", "Sb", "Al", "Al", "Al", "Al", "Al", "Sb", "Sb", "Sb", "Sb", "Sb", "Al", "Al", "Al", "Al", "Al", "Sb", "Sb", "Sb", "Sb", "Sb", "Al", "Al", "Al", "Al", "Al", "Sb", "Sb", "Sb", "Sb", "Sb", "In", "In", "In", "In", "In", "In", "In", "In", "Bi", "Bi", "Bi", "Bi", "Bi", "Bi", "Bi", "Bi", "In", "In", "In", "In", "In", "In", "In", "In", "Bi", "Bi", "Bi", "Bi", "Bi", "Bi", "Bi", "Bi", "In", "In", "In", "In", "In", "In", "In", "In"], "cartesian_positions_angstrom": [[-2.736, 6.727, -16.403], [-0.645, 11.023, -16.272], [3.551, 8.66, -16.072], [1.513, 4.19, -16.004], [-2.104, 2.766, -14.488], [-6.604, 5.874, -14.406], [-0.054, 6.983, -13.857], [-4.349, 10.585, -13.799], [-3.711, 5.196, -13.978], [-0.023, 9.9, -13.376], [-4.746, 7.837, -12.823], [2.161, 6.66, -11.952], [-2.092, 6.651, -11.776], [-2.192, 10.911, -11.83], [-7.427, 6.486, -11.642], [-1.533, 2.25, -11.638], [2.172, 4.429, -10.137], [2.188, 8.749, -10.048], [-6.558, 4.345, -10.039], [-2.164, 4.442, -10.015], [-2.215, 8.79, -9.948], [0.004, 8.759, -8.502], [-4.427, 8.723, -8.509], [0.022, 4.395, -8.503], [-4.367, 4.384, -8.525], [-4.372, 13.062, -8.501], [-4.365, 2.204, -6.959], [-4.382, 6.55, -6.955], [-4.383, 10.9, -6.942], [0.007, 2.178, -6.974], [0.017, 6.571, -6.95], [2.185, 6.555, -5.408], [-2.185, 2.185, -5.408], [-2.185, 6.555, -5.408], [-2.185, 10.925, -5.408], [-6.555, 6.555, -5.408], [2.185, 8.74, -3.863], [-2.185, 4.37, -3.863], [-2.185, 8.74, -3.863], [-6.555, 4.37, -3.863], [2.185, 4.37, -3.863], [-4.37, 8.74, -2.318], [0.0, 0.0, -2.318], [0.0, 4.37, -2.318], [0.0, 8.74, -2.318], [-4.37, 4.37, -2.318], [-4.37, 10.925, -0.772], [0.0, 2.185, -0.772], [0.0, 6.555, -0.772], [-4.37, 2.185, -0.772], [-4.37, 6.555, -0.772], [-2.185, 6.555, 0.772], [-2.185, 10.925, 0.772], [-6.555, 6.555, 0.772], [2.185, 6.555, 0.772], [-2.185, 2.185, 0.772], [-2.185, 8.74, 2.318], [-6.555, 4.37, 2.318], [2.185, 4.37, 2.318], [2.185, 8.74, 2.318], [-2.185, 4.37, 2.318], [0.0, 4.37, 3.863], [0.0, 8.74, 3.863], [-4.37, 4.37, 3.863], [-4.37, 8.74, 3.863], [-4.37, 13.11, 3.863], [0.0, 6.555, 5.408], [-4.37, 2.185, 5.408], [-4.37, 6.555, 5.408], [-4.37, 10.925, 5.408], [0.0, 2.185, 5.408], [-6.558, 6.577, 6.961], [2.186, 6.53, 6.961], [-2.19, 2.181, 6.959], [-2.186, 6.556, 6.938], [-2.182, 10.926, 6.96], [-2.211, 4.385, 8.484], [-2.156, 8.724, 8.489], [-6.559, 4.385, 8.498], [2.192, 8.721, 8.497], [-6.553, 8.739, 8.549], [-0.055, 4.378, 10.053], [-4.315, 8.722, 10.056], [-4.37, 13.1, 10.05], [0.019, 8.699, 10.061], [-4.385, 4.404, 10.057], [0.014, 10.924, 11.497], [-0.01, 2.177, 11.572], [-4.36, 10.921, 11.583], [-4.33, 6.568, 11.64], [-0.03, 6.53, 11.638], [-6.571, 7.31, 13.204], [2.198, 5.784, 13.22], [-2.139, 10.914, 13.336], [-2.209, 2.176, 13.353], [-2.178, 6.563, 13.495], [4.392, 8.68, 14.644], [1.04, 8.715, 14.916], [-5.405, 4.396, 14.904], [-2.483, 4.31, 15.354], [-1.882, 8.807, 15.362], [-7.182, 6.572, 15.991], [2.768, 6.51, 16.011], [-4.455, 7.665, 17.487], [-0.018, 5.497, 17.5], [2.114, 9.873, 17.705], [-2.21, 12.053, 17.69], [-3.265, 9.76, 19.425], [1.068, 7.611, 19.484], [-5.488, 5.526, 19.491], [-1.152, 3.383, 19.453], [-2.245, 6.552, 19.384], [-6.589, 8.766, 19.438], [-0.06, 10.929, 19.559], [-4.413, 13.142, 19.465], [-1.085, 8.659, 21.381], [-5.375, 10.915, 21.312], [-3.356, 4.412, 21.393], [-7.737, 6.603, 21.319], [-4.405, 7.705, 22.855], [-0.174, 5.41, 22.907], [-2.256, 12.088, 22.773], [1.886, 9.814, 22.808], [-3.135, 9.794, 24.71], [1.042, 7.633, 24.739], [-5.423, 5.448, 24.683], [-1.22, 3.249, 24.778], [-2.278, 6.555, 24.825], [-6.544, 8.897, 24.662], [-0.14, 10.931, 24.823], [-4.39, 13.371, 24.507]]}, "structure_relaxed_in_r2scan": {"lattice_angstrom": [[4.37, 8.74, 0.0], [-8.74, 4.37, 0.0], [-2.549, 4.476, 42.845]], "species": ["Bi", "Bi", "Bi", "Bi", "Bi", "Bi", "Bi", "Bi", "In", "In", "In", "In", "In", "In", "In", "In", "Sb", "Sb", "Sb", "Sb", "Sb", "Al", "Al", "Al", "Al", "Al", "Sb", "Sb", "Sb", "Sb", "Sb", "Al", "Al", "Al", "Al", "Al", "Sb", "Sb", "Sb", "Sb", "Sb", "Al", "Al", "Al", "Al", "Al", "Sb", "Sb", "Sb", "Sb", "Sb", "Al", "Al", "Al", "Al", "Al", "Sb", "Sb", "Sb", "Sb", "Sb", "Al", "Al", "Al", "Al", "Al", "Sb", "Sb", "Sb", "Sb", "Sb", "Al", "Al", "Al", "Al", "Al", "Sb", "Sb", "Sb", "Sb", "Sb", "Al", "Al", "Al", "Al", "Al", "Sb", "Sb", "Sb", "Sb", "Sb", "In", "In", "In", "In", "In", "In", "In", "In", "Bi", "Bi", "Bi", "Bi", "Bi", "Bi", "Bi", "Bi", "In", "In", "In", "In", "In", "In", "In", "In", "Bi", "Bi", "Bi", "Bi", "Bi", "Bi", "Bi", "Bi", "In", "In", "In", "In", "In", "In", "In", "In"], "cartesian_positions_angstrom": [[-2.747, 6.697, -16.418], [-0.781, 10.97, -16.318], [3.535, 8.668, -16.169], [1.548, 4.221, -16.031], [-2.075, 2.779, -14.456], [-6.653, 5.859, -14.417], [-0.055, 6.97, -13.838], [-4.318, 10.514, -13.816], [-3.736, 5.15, -13.964], [0.004, 9.886, -13.37], [-4.776, 7.789, -12.817], [2.188, 6.641, -11.948], [-2.131, 6.665, -11.782], [-2.177, 10.914, -11.83], [-7.433, 6.519, -11.616], [-1.539, 2.288, -11.616], [2.178, 4.443, -10.109], [2.204, 8.752, -10.067], [-6.545, 4.35, -10.047], [-2.182, 4.474, -10.004], [-2.193, 8.797, -9.946], [0.026, 8.76, -8.497], [-4.405, 8.725, -8.497], [0.009, 4.406, -8.487], [-4.376, 4.382, -8.502], [-4.36, 13.064, -8.503], [-4.364, 2.2, -6.952], [-4.382, 6.551, -6.946], [-4.382, 10.904, -6.941], [0.005, 2.178, -6.975], [0.018, 6.58, -6.942], [2.185, 6.555, -5.408], [-2.185, 2.185, -5.408], [-2.185, 6.555, -5.408], [-2.185, 10.925, -5.408], [-6.555, 6.555, -5.408], [2.185, 8.74, -3.863], [-2.185, 4.37, -3.863], [-2.185, 8.74, -3.863], [-6.555, 4.37, -3.863], [2.185, 4.37, -3.863], [-4.37, 8.74, -2.318], [0.0, 0.0, -2.318], [0.0, 4.37, -2.318], [0.0, 8.74, -2.318], [-4.37, 4.37, -2.318], [-4.37, 10.925, -0.772], [0.0, 2.185, -0.772], [0.0, 6.555, -0.772], [-4.37, 2.185, -0.772], [-4.37, 6.555, -0.772], [-2.185, 6.555, 0.772], [-2.185, 10.925, 0.772], [-6.555, 6.555, 0.772], [2.185, 6.555, 0.772], [-2.185, 2.185, 0.772], [-2.185, 8.74, 2.318], [-6.555, 4.37, 2.318], [2.185, 4.37, 2.318], [2.185, 8.74, 2.318], [-2.185, 4.37, 2.318], [0.0, 4.37, 3.863], [0.0, 8.74, 3.863], [-4.37, 4.37, 3.863], [-4.37, 8.74, 3.863], [-4.37, 13.11, 3.863], [0.0, 6.555, 5.408], [-4.37, 2.185, 5.408], [-4.37, 6.555, 5.408], [-4.37, 10.925, 5.408], [0.0, 2.185, 5.408], [-6.556, 6.575, 6.954], [2.186, 6.531, 6.954], [-2.19, 2.177, 6.953], [-2.185, 6.554, 6.929], [-2.18, 10.928, 6.953], [-2.217, 4.384, 8.468], [-2.15, 8.722, 8.47], [-6.552, 4.386, 8.484], [2.183, 8.718, 8.485], [-6.554, 8.738, 8.537], [-0.064, 4.387, 10.026], [-4.304, 8.718, 10.028], [-4.369, 13.106, 10.01], [0.015, 8.707, 10.05], [-4.382, 4.396, 10.047], [0.006, 10.923, 11.509], [-0.054, 2.177, 11.526], [-4.312, 10.927, 11.534], [-4.321, 6.569, 11.628], [-0.037, 6.533, 11.631], [-6.6, 7.302, 13.121], [2.24, 5.805, 13.139], [-2.145, 10.95, 13.349], [-2.21, 2.138, 13.35], [-2.18, 6.554, 13.505], [4.389, 8.702, 14.832], [1.081, 8.644, 14.939], [-5.465, 4.481, 14.941], [-2.558, 4.267, 15.357], [-1.824, 8.833, 15.366], [-7.276, 6.708, 15.915], [2.855, 6.414, 15.948], [-4.437, 7.635, 17.516], [-0.041, 5.468, 17.516], [2.146, 9.937, 17.706], [-2.226, 11.905, 17.693], [-3.316, 9.731, 19.525], [1.044, 7.631, 19.455], [-5.499, 5.475, 19.448], [-1.145, 3.384, 19.532], [-2.225, 6.563, 19.433], [-6.592, 8.754, 19.457], [-0.043, 10.937, 19.577], [-4.404, 13.119, 19.465], [-1.076, 8.699, 21.454], [-5.448, 10.922, 21.386], [-3.354, 4.455, 21.449], [-7.725, 6.592, 21.381], [-4.445, 7.614, 22.84], [-0.097, 5.442, 22.878], [-2.196, 11.955, 22.766], [2.034, 9.771, 22.735], [-3.221, 9.755, 24.737], [1.019, 7.688, 24.761], [-5.513, 5.459, 24.735], [-1.277, 3.302, 24.73], [-2.235, 6.605, 24.83], [-6.534, 8.898, 24.734], [-0.008, 10.956, 24.776], [-4.328, 13.355, 24.53]]}}], "notes_on_the_results": {"notes": ["in cell 1 the two interfaces together are rich in the semiconductor's anions, as the search could choose among a face's endings and add atoms; a real contact with fewer to draw on could have another barrier", "the search could add or remove atoms at the chemical potentials given, as if from a reservoir, and the interface energy includes what that gained; had the two crystals been their only source, with pure elements left over, the same cells would give 0.43 J/m², or less if those elements reacted in turn"]}, "run_times": ["structure search with the learned potential PET-MAD (131 atoms): 631 s on 16 vCPUs (AMD EPYC).", "r²SCAN relaxation in our DFT code (131 atoms): 326 s on 16 vCPUs (AMD EPYC).", "r²SCAN single point in our DFT code (131 atoms): 375 s on 60 vCPUs (AMD EPYC)."]}